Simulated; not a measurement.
{"step": "SiBr2I2* → SiBrI2* + Br*", "face": "ZrSi₂(021)", "about": "Part of a network of reactions for the thermal atomic layer deposition of ZrSi2 on itself. The slab was cut from the crystal at rev-vdW-DF2's lattice (a = 3.698, b = 14.789, c = 3.674 Å), and is 8.9 Å thick, with its lowest 56% of atoms held and Si outermost. In rev-vdW-DF2 it had the lowest surface energy, by only 2.8%, of 36 endings of 9 low-index faces that aren't polar, each in its smallest cell, at chemical potentials midway between those of the film's equilibria with its two neighbouring solids. In rev-vdW-DF2's tests of this slab with Cl, CO and an adatom, a finer k-mesh than the energies' moved an energy of adsorption by up to 0.02 eV (1.3%), a wider cell (where the site was the same) by 0.03 eV (2.3%), and more held layers by 0.10 eV (7.1%), where the percentages are of those energies' mean size. By rev-vdW-DF2's static energies this ending would take up more Si even at the film's Si-poor limit, so a lone fragment here binds to a face that would probably be partly covered.", "method": "Plane-wave PAW DFT in our DFT code. rev-vdW-DF2 made the structures and vibrations, from starts that learned potentials proposed, and r²SCAN+rVV10, optB88-vdW and RPBE are single points on those structures. optB88-vdW is close kin to rev-vdW-DF2, so their agreement shows little, and RPBE has no dispersion, so it binds large fragments too weakly. A star marks what is adsorbed. Each fragment is alone in its cell on a clean face, where a film that grows is crowded and rough. Energies are electronic, with no zero-point energy unless they say so. The slab is Zr18Si36, with its lowest 30 atoms held, in a cell of 0.92 nm² by 27.5 Å, with a dipole correction. Its k-mesh is 2×2 shifted for structures and 3×3 for energies, which are extrapolated from a Gaussian smearing of 0.2 eV. Each energy had a search for lower electronic states. rev-vdW-DF2's also tested for a magnet, and the other methods have spin only where it found one. Reactants and products are each at their lowest found, and apart, from runs that aren't among those timed here. For a metal complex that any cycle doses, a whole silane, H2, O2, O3 and N2O, that is only among the forms in which it lands from the gas.", "search": "The learned potential PET-MAD began 36 scans and 80 guesses with the bonds half made, and refined the lowest.", "known_errors": ["Against 9 binding energies of H, O and small molecules on Ru, Rh and Ir, derived from measurements, the mean absolute error was 0.33 eV (29% of the mean size) in rev-vdW-DF2, 0.49 (43%) in r²SCAN+rVV10, 0.33 (29%) in optB88-vdW and 0.29 (25%) in RPBE. In rev-vdW-DF2, all of them were too strong. RPBE's error is mostly that of NH₃ and two alkanes, which it binds too weakly or not at all. In rev-vdW-DF2, 7 differences between them of over 0.2 eV (0.61 on average) were 25% off, and 100% had the right sign. So rev-vdW-DF2 missed our pass mark (0.2 eV and 25%, with differences under 50% off and 85% right in sign). Trends between faces are barely tested. No measured case had a halogen, a precursor or a large ligand, or was on Mo or a compound.", "A random 162 steps were searched again on PET-MAD alone, about three times as hard and from another seed. In rev-vdW-DF2 its top was over 0.1 eV lower (about 14% of a typical barrier) in 24, and that much higher in 11. Only 10 of the lower ones were converged saddles that lead to the products, and those were at most 0.5 eV lower.", "As a test of the program alone, VASP made r²SCAN+rVV10 single points on the same structures for 1099 steps of smaller fragments without spin. Its barriers differed from our DFT code's by a mean 0.004 eV (0.6% of their mean size), and by at most 0.03."], "outcome": "Its barrier is unknown, which doesn't show that the step is slow. The search with the potential found no path from these reactants to these products.", "reaction_energy_eV": {"rev-vdW-DF2": -1.68, "r²SCAN+rVV10": -1.89, "optB88-vdW": -1.57, "RPBE": -1.07, "range": "0.82 eV, 53% of their mean size (0.32 eV without RPBE)", "signs": "agree"}, "notes": ["SiBr2I2* is taken as it lands from the gas, with no full bond from its Si to the slab. A form with one may be much lower, and may be the one in which it lands on another face."], "run_times": ["a search for a fragment's poses with the learned potential PET-MAD (59 atoms): 446 s on 16 vCPUs (Intel Xeon).", "a search for a step's saddles with the learned potential PET-MAD (59 atoms): 2,384 s on 16 vCPUs (Intel Xeon)."]}